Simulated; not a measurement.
{"formula": "La4ZnC", "space_group": "C2/c", "property": "plasma frequency and Fermi velocity", "method": {"name": "r²SCAN", "program": "The DFT code and BoltzTraP2 26.3.1", "known_error": "In our tests on 28 metals, its plasma frequencies missed the measured ones by 13% in the median and were mostly too high, most of all in the magnets Fe and FeSn, at 1.7 and 2.6 times the measured."}, "notes": ["BoltzTraP2 interpolated the bands from 1208 irreducible k-points. The sums over the Fermi surface are at 300 K, without spin–orbit coupling. The plasma frequency is Drude's, unscreened. All electrons are taken to have one mean free path λ, which isn't calculated. Correlations that make electrons heavier are left out.", "These are the figures of the magnetic order that is given, and can change much with that order."], "caution": "The crystal's structure or ground state is in some doubt; see the notes after the results.", "values": {"plasma_frequency_eV": 1.82, "rms_fermi_velocity_1e5_m_per_s": 2.12, "resistivity_times_mean_free_path_1e-16_ohm_m2": 33.8, "lowest_plasma_frequency_eV": 1.61, "highest_plasma_frequency_eV": 2.11, "resistivity_times_mean_free_path_along_best_axis_1e-16_ohm_m2": 25.9, "resistivity_times_mean_free_path_along_worst_axis_1e-16_ohm_m2": 42.6, "spin_polarisation_of_current_percent": -11}, "structure": {"cell": {"a": 8.544, "b": 15.009, "c": 6.411, "beta": 119.65}, "sites": [["La", "8f", 0.1389, 0.2009, 0.1347], ["La", "8f", 0.2253, 0.0462, 0.6828], ["Zn", "4e", 0, 0.6198, 0.25], ["C", "4e", 0, 0.0773, 0.25]], "relaxed_in": "r²SCAN", "starting_structure": "a calculated one from the Alexandria database"}, "ground_state": {"method": "r²SCAN", "program": "dft", "energy_above_hull_meV_per_atom": 95, "magnetic_order": "ferromagnetic"}, "notes_on_the_results": {"notes": ["The plasma frequency is 2.11 eV at 8° from a, 1.71 at 8° from the normal to the ab plane and 1.61 along b, with a root mean square of 1.82.", "The resistivity times λ is 25.9 × 10⁻¹⁶ Ω m² at 8° from a, 37.5 at 8° from the normal to the ab plane and 42.6 along b, with a harmonic mean of 33.8.", "The mean plasma frequency is 1.21 eV for the majority spin and 1.36 eV for the minority spin, which add in squares. In these sums the two spins have 0.39 and 0.45 states per eV and atom, with root-mean-square velocities of 2.08 and 2.15 × 10⁵ m/s. With one relaxation time, the current's spin polarisation is 11%, in favour of the minority spin.", "The remaining notes are on the crystal's structure and ground state.", "DFT often gives a metal weak moments that the real one lacks, so this one's may not be real."]}, "run_times": {"this_property": ["r²SCAN single point with band energies, 8 runs (12 atoms, 288 k-points, spin-polarised): from 1.7 min (bands at 74 k-points) to 5.9 min (bands at 604 k-points) on 16 vCPUs (Intel Xeon), summing to 30 min.", "BoltzTraP2, band interpolation and Boltzmann transport, 4 runs (12 atoms): from 4 s (17 bands, 74 irreducible k-points) to 10 s (18 bands, 1,208 irreducible k-points) on 4 vCPUs (AMD EPYC), summing to 24 s.", "Together these used 8.0 vCPU-hours."]}}